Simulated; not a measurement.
{"material": "amorphous SiO₂/largely crystalline HfO₂ with an oxide layer of 50% Nb and 50% Tb", "family": "dipole layers between amorphous silica and largely crystalline hafnia", "design": {"dopant": "Nb", "codopant": "Tb", "share": 50}, "added_cations_1e14_per_cm2": {"Nb": 3.63, "Tb": 3.63}, "method": "Learned potentials made this structure. NEP89 quenched the two films, and PET-MAD relaxed them, and then, with every mass set to 25 u, melted the middle of the stack at 5000 K, held it at 3200 K for 4.5 ps, cooled it to 1400 K in 9 ps and then to 100 K, and relaxed it. r²SCAN in our DFT code at 500 eV (PAW, Γ point, dipole correction) then relaxed it for up to 12 steps, towards 0.12 eV/Å. Atoms tagged 0 stayed where the potentials put them, and those tagged 2 moved as one body. The undoped stacks' and crystalline oxides' values were calculated beforehand in our DFT code, with the same PAW files. A threshold shift is the vacuum step of a blank, which is the same stack with a layer of HfO₂, less this stack's. The learned potential is poor for open 4f shells, so it melted Y in place of Tb, and only the DFT relaxation tells the two apart. There Tb is trivalent, with its 4f electrons held in the core, so their levels are left out of the gap.", "check_against_measurements": "This method missed its check: for six elements, differences between mean shifts were 0.32 V off, where 0.25 was allowed and predicting no change gives 0.44. That supports a large change's direction, and not its size. The other quantities are unchecked. No measured shift was compared for Nb. No measured shift was compared for Tb.", "limits": "There is no silicon channel, gate metal or fixed charge, and the layer was put at the interface by hand. The potentials have no explicit long-range electrostatics. PET-MAD's energies favour large dipoles more than r²SCAN's do, so it probably exaggerates differences between layers. The slab's free faces can set its gap. The melt's height is fixed by an assumed volume for each oxide, which the added thickness mostly repeats.", "note": "This is one small glass. Its step scatters from glass to glass by 0.6 to 1.2 V, depending on the layer, so only the mean of many is a prediction. A state's shares are as our DFT code divides it among the atoms, and another division would give other shares.", "caution": "Some of these results are doubtful; see the notes after them.", "zero_of_the_shifts": "The blank only adds HfO₂ to HfO₂, which should shift nothing, yet its vacuum step lies 0.26 ± 0.05 V from that of the stack with no layer, for an unknown cause. So the zero of these shifts is unsure by about that much, and those from the blank were mostly more negative than the measured ones. This layer's mean shift is negative from the blank and positive from the stack with no layer, so the calculation doesn't show which way it moves a threshold.", "threshold_shift_of_all_cells_V": {"mean": -0.138, "standard_error": 0.072, "cells": 128, "mean_from_the_stack_with_no_layer": 0.127}, "r2SCAN": {"vacuum_step_hafnia_less_silica_eV": -1.075, "slab_gap_eV": 3.208, "highest_filled_state_shares": {"Si": 0.0, "O": 0.95, "Hf": 0.03, "Nb": 0.02, "Tb": 0.01}, "lowest_empty_state_shares": {"Si": 0.01, "O": 0.33, "Hf": 0.02, "Nb": 0.63, "Tb": 0.0}, "threshold_shift_V": -0.404, "largest_force_left_eV_per_angstrom": 0.087, "dopants": {"Nb": {"effective_coordination_number": 4.55, "oxygen_bond_angstrom": 1.919, "share_of_its_oxygens_on_Si": 0.22, "share_of_its_oxygens_on_Hf": 0.61}, "Tb": {"effective_coordination_number": 5.21, "oxygen_bond_angstrom": 2.275, "share_of_its_oxygens_on_Si": 0.29, "share_of_its_oxygens_on_Hf": 0.62}}, "Si_O_Si_bridges": 44, "oxygens_on_one_Si": 8, "O_O_bonds": 0}, "structure_from_the_learned_potentials": {"cell_angstrom": [10.5, 10.5, 30.0], "elements": "Si O Si O O O O O O Si O O Si O O O Si O O O Si O O O Si O O O O O Si O Si Si Si Si Si Si O O O O O Si Si O O O Si O O Si O Si Si O O Si O Si O O O O Si O O O O O Si O O Hf O O O O O O O O Hf Hf O Hf O O Hf O O O O O O O O O Hf Hf Hf Hf Hf Hf Hf O Hf O O O O O Hf Hf Hf Hf O O O Hf O O O Hf O O O Hf O O O O O Hf Hf O O O O Hf O Hf O O O O O O O Nb Nb O O O O Nb Nb O O Tb Tb O O O Tb O Tb O", "tags": "001010011000010001111111000001010000111000110110110101100110010001101110211221221112112121212112221212111221111211212211222211222212122112121221111111111111111111111111", "positions_angstrom": [[4.132, 8.754, 6.19], [2.688, 8.373, 5.489], [7.953, 0.13, 12.851], [7.721, 10.191, 6.552], [8.306, 6.649, 12.898], [3.812, 10.216, 6.798], [1.936, 1.716, 6.309], [4.688, 2.022, 10.455], [4.263, 5.658, 13.454], [5.612, 3.394, 6.902], [0.353, 2.418, 8.399], [10.269, 0.332, 6.905], [8.254, 7.881, 8.726], [9.519, 2.777, 10.571], [8.756, 3.938, 8.161], [3.432, 5.638, 8.609], [9.342, 2.672, 8.992], [2.199, 1.82, 11.132], [8.344, 3.136, 12.885], [6.883, 3.32, 10.781], [4.465, 4.343, 12.531], [4.643, 4.55, 10.93], [8.115, 2.065, 16.124], [1.418, 6.464, 10.326], [0.407, 1.832, 6.86], [3.043, 1.366, 8.578], [9.001, 9.326, 8.709], [4.945, 4.82, 6.479], [0.233, 7.231, 5.81], [7.903, 9.165, 12.198], [9.237, 6.753, 6.249], [3.656, 7.746, 10.018], [8.638, 3.799, 6.534], [2.546, 6.866, 9.234], [3.883, 5.871, 7.054], [1.753, 7.31, 6.336], [1.118, 7.245, 11.732], [6.896, 2.734, 12.294], [3.615, 10.193, 10.647], [9.83, 2.774, 6.033], [2.514, 5.866, 6.158], [5.71, 3.415, 8.507], [9.405, 0.822, 12.474], [1.994, 2.317, 12.659], [7.04, 8.724, 6.333], [5.657, 3.403, 13.103], [4.75, 8.489, 12.43], [8.46, 1.379, 8.514], [5.442, 3.383, 10.069], [6.972, 6.945, 15.114], [4.424, 7.41, 7.079], [8.578, 7.767, 11.752], [5.634, 8.903, 5.528], [8.456, 6.498, 14.54], [9.588, 2.411, 12.132], [9.16, 6.843, 7.872], [8.917, 5.226, 5.821], [3.347, 1.18, 10.163], [8.03, 7.388, 10.257], [3.354, 1.25, 7.01], [6.888, 8.104, 7.854], [10.177, 7.928, 11.66], [7.098, 3.296, 6.237], [4.581, 2.198, 6.498], [8.854, 0.055, 7.664], [2.975, 3.68, 12.886], [6.804, 1.118, 12.242], [1.863, 7.658, 7.956], [8.55, 4.896, 14.931], [7.267, 9.218, 16.687], [3.636, 8.722, 11.323], [8.114, 7.74, 5.586], [9.15, 1.57, 24.457], [7.13, 7.301, 17.248], [10.365, 2.11, 19.72], [6.341, 1.567, 24.507], [9.151, 5.072, 24.455], [7.887, 8.499, 20.946], [1.411, 3.318, 22.696], [3.906, 8.568, 24.458], [5.117, 8.981, 20.408], [10.297, 3.206, 17.25], [4.263, 3.173, 17.18], [10.445, 10.317, 24.084], [7.998, 3.282, 18.522], [3.67, 3.536, 20.387], [3.901, 1.575, 24.453], [5.266, 4.822, 20.7], [7.778, 1.569, 22.984], [3.668, 6.635, 19.223], [3.942, 6.818, 22.498], [2.171, 8.428, 12.016], [9.157, 8.57, 24.458], [7.137, 0.786, 18.013], [2.205, 9.45, 16.366], [3.898, 5.072, 24.459], [6.34, 5.068, 24.508], [3.936, 3.325, 22.498], [6.9, 3.517, 20.146], [5.195, 6.819, 24.084], [8.764, 6.885, 20.056], [2.53, 5.07, 22.982], [0.558, 3.747, 18.981], [5.131, 6.93, 20.526], [1.611, 6.848, 20.013], [6.661, 3.319, 22.694], [10.448, 6.819, 24.08], [3.06, 1.616, 20.852], [7.673, 0.075, 14.431], [4.154, 10.398, 18.341], [1.294, 4.219, 15.07], [9.187, 3.318, 22.5], [9.119, 1.496, 18.076], [10.481, 10.089, 20.606], [7.778, 5.069, 22.984], [3.395, 10.188, 20.226], [9.19, 10.317, 22.5], [1.091, 5.069, 24.505], [5.214, 1.594, 16.281], [3.304, 6.672, 17.182], [1.091, 1.568, 24.511], [6.347, 8.57, 24.51], [6.664, 10.318, 22.692], [5.19, 3.319, 24.082], [2.734, 1.814, 16.61], [0.011, 8.105, 20.46], [6.666, 6.82, 22.697], [5.198, 10.317, 24.082], [1.414, 10.319, 22.696], [3.941, 10.316, 22.501], [10.475, 5.565, 19.693], [9.191, 6.82, 22.498], [4.989, 9.82, 15.432], [2.533, 8.57, 22.984], [2.527, 1.569, 22.985], [2.12, 1.35, 13.899], [2.372, 5.056, 20.876], [1.417, 6.821, 22.69], [2.588, 8.441, 20.936], [10.441, 3.318, 24.084], [9.556, 7.423, 15.283], [7.782, 8.569, 22.985], [1.098, 8.567, 24.507], [5.058, 7.426, 16.836], [5.117, 2.957, 19.022], [1.536, 10.282, 19.493], [10.22, 0.398, 16.75], [2.758, 7.027, 15.184], [7.917, 5.114, 20.841], [7.86, 4.019, 16.516], [6.792, 0.432, 16.126], [6.05, 4.087, 16.506], [1.486, 7.22, 18.004], [8.917, 7.838, 18.261], [9.088, 10.367, 19.338], [3.614, 0.064, 16.563], [2.339, 5.412, 14.276], [3.497, 4.864, 16.398], [1.241, 6.122, 12.92], [5.013, 7.763, 14.423], [0.79, 1.995, 15.562], [0.471, 2.93, 12.76], [2.553, 3.594, 18.66], [7.272, 1.676, 20.851], [10.48, 8.627, 16.883], [8.189, 5.582, 17.462], [6.927, 10.19, 19.945], [6.639, 6.929, 19.233]]}, "structure_after_r2SCAN": {"cell_angstrom": [10.5, 10.5, 30.0], "elements": "Si O Si O O O O O O Si O O Si O O O Si O O O Si O O O Si O O O O O Si O Si Si Si Si Si Si O O O O O Si Si O O O Si O O Si O Si Si O O Si O Si O O O O Si O O O O O Si O O Hf O O O O O O O O Hf Hf O Hf O O Hf O O O O O O O O O Hf Hf Hf Hf Hf Hf Hf O Hf O O O O O Hf Hf Hf Hf O O O Hf O O O Hf O O O Hf O O O O O Hf Hf O O O O Hf O Hf O O O O O O O Nb Nb O O O O Nb Nb O O Tb Tb O O O Tb O Tb O", "tags": "001010011000010001111111000001010000111000110110110101100110010001101110211221221112112121212112221212111221111211212211222211222212122112121221111111111111111111111111", "positions_angstrom": [[4.132, 8.754, 6.19], [2.688, 8.373, 5.489], [7.889, 0.164, 12.854], [7.721, 10.191, 6.552], [8.209, 6.724, 12.817], [3.812, 10.216, 6.798], [1.936, 1.716, 6.309], [4.732, 1.993, 10.444], [4.169, 5.741, 13.369], [5.612, 3.394, 6.902], [0.353, 2.418, 8.399], [10.269, 0.332, 6.905], [8.254, 7.881, 8.726], [9.553, 2.765, 10.572], [8.756, 3.938, 8.161], [3.432, 5.638, 8.609], [9.342, 2.672, 8.992], [2.242, 1.825, 11.149], [8.393, 3.206, 12.858], [6.881, 3.387, 10.777], [4.43, 4.389, 12.531], [4.576, 4.52, 10.916], [7.878, 2.244, 15.918], [1.378, 6.5, 10.285], [0.407, 1.832, 6.86], [3.043, 1.366, 8.578], [9.001, 9.326, 8.709], [4.945, 4.82, 6.479], [0.233, 7.231, 5.81], [7.852, 9.251, 12.098], [9.237, 6.753, 6.249], [3.668, 7.726, 10.0], [8.638, 3.799, 6.534], [2.546, 6.866, 9.234], [3.883, 5.871, 7.054], [1.753, 7.31, 6.336], [1.067, 7.292, 11.681], [6.919, 2.839, 12.303], [3.569, 10.185, 10.553], [9.83, 2.774, 6.033], [2.514, 5.866, 6.158], [5.71, 3.415, 8.507], [9.362, 0.838, 12.532], [2.059, 2.264, 12.69], [7.04, 8.724, 6.333], [5.689, 3.532, 13.105], [4.772, 8.595, 12.326], [8.46, 1.379, 8.514], [5.433, 3.388, 10.069], [6.847, 7.13, 15.007], [4.424, 7.41, 7.079], [8.535, 7.84, 11.704], [5.634, 8.903, 5.528], [8.324, 6.636, 14.454], [9.602, 2.402, 12.133], [9.16, 6.843, 7.872], [8.917, 5.226, 5.821], [3.367, 1.194, 10.15], [7.994, 7.393, 10.234], [3.354, 1.25, 7.01], [6.888, 8.104, 7.854], [10.136, 8.007, 11.617], [7.098, 3.296, 6.237], [4.581, 2.198, 6.498], [8.854, 0.055, 7.664], [2.983, 3.654, 12.94], [6.787, 1.225, 12.284], [1.863, 7.658, 7.956], [8.386, 5.041, 14.833], [6.876, 9.41, 16.748], [3.617, 8.743, 11.261], [8.114, 7.74, 5.586], [8.906, 1.732, 24.216], [6.892, 7.449, 17.13], [10.142, 2.171, 19.584], [6.097, 1.73, 24.266], [8.907, 5.234, 24.213], [7.65, 8.67, 20.713], [1.167, 3.481, 22.454], [3.662, 8.73, 24.217], [4.835, 9.136, 20.126], [10.124, 3.329, 17.144], [4.03, 3.324, 16.994], [10.201, 10.479, 23.842], [7.808, 3.444, 18.348], [3.444, 3.7, 20.167], [3.657, 1.737, 24.212], [5.031, 4.986, 20.49], [7.534, 1.731, 22.743], [3.42, 6.749, 19.024], [3.698, 6.98, 22.257], [2.16, 8.442, 11.968], [8.913, 8.732, 24.216], [6.87, 1.079, 17.816], [1.958, 9.63, 16.101], [3.654, 5.234, 24.217], [6.096, 5.23, 24.267], [3.692, 3.488, 22.257], [6.666, 3.666, 19.942], [4.951, 6.981, 23.843], [8.544, 7.03, 19.853], [2.286, 5.232, 22.741], [0.343, 3.857, 18.884], [4.87, 7.091, 20.329], [1.361, 7.021, 19.811], [6.417, 3.481, 22.453], [10.204, 6.981, 23.838], [2.8, 1.774, 20.6], [7.574, 0.022, 14.422], [3.868, 10.575, 18.038], [1.071, 4.359, 14.963], [8.943, 3.48, 22.259], [8.894, 1.657, 17.882], [10.217, 10.301, 20.35], [7.534, 5.231, 22.742], [3.128, 10.355, 19.932], [8.946, 10.48, 22.259], [0.848, 5.232, 24.264], [4.963, 1.781, 16.035], [3.06, 6.835, 17.004], [0.847, 1.73, 24.27], [6.103, 8.732, 24.268], [6.42, 10.48, 22.451], [4.947, 3.481, 23.84], [2.478, 2.025, 16.462], [-0.227, 8.289, 20.25], [6.422, 6.982, 22.456], [4.954, 10.479, 23.841], [1.17, 10.482, 22.454], [3.697, 10.478, 22.26], [10.243, 5.713, 19.487], [8.947, 6.982, 22.256], [4.792, 9.986, 15.229], [2.29, 8.732, 22.743], [2.283, 1.732, 22.743], [2.193, 1.298, 13.933], [2.11, 5.194, 20.65], [1.173, 6.983, 22.449], [2.358, 8.604, 20.695], [10.197, 3.48, 23.843], [9.436, 7.575, 15.136], [7.539, 8.731, 22.744], [0.854, 8.73, 24.266], [4.828, 7.54, 16.691], [4.887, 3.097, 18.825], [1.276, 10.387, 19.214], [9.968, 0.586, 16.54], [2.577, 7.174, 15.005], [7.685, 5.259, 20.622], [7.619, 4.175, 16.377], [6.53, 0.585, 15.984], [5.805, 4.27, 16.343], [1.262, 7.422, 17.818], [8.687, 7.978, 18.065], [8.847, 10.469, 19.034], [3.339, 0.271, 16.243], [2.238, 5.473, 14.223], [3.264, 5.018, 16.185], [1.153, 6.139, 12.826], [4.856, 7.871, 14.328], [0.55, 2.159, 15.378], [0.501, 2.822, 12.812], [2.315, 3.778, 18.454], [7.058, 1.817, 20.61], [10.275, 8.831, 16.734], [7.933, 5.719, 17.359], [6.663, 10.318, 19.657], [6.404, 7.074, 19.083]]}, "notes_on_the_results": {"known_limit": "Where our DFT code holds a lanthanide's 4f shell in the core, it uses pslibrary's PAW files with an added f projector. That projector was set by agreement with VASP, so a repeat in VASP isn't wholly independent. "}, "run_times": ["melt and quench of 2 cells with the learned potential PET-MAD, 64 runs (168 atoms): 2,110 to 5,756 s each on 4 vCPUs (AMD EPYC, Intel Xeon).", "r²SCAN relaxation in our DFT code, 128 runs (168 atoms): 141 to 1,227 s each on 16 vCPUs (AMD EPYC, Intel Xeon).", "HSE06 single point in our DFT code, 4 runs (168 atoms): 643 to 1,823 s each on 16 vCPUs (AMD EPYC, Intel Xeon)."]}